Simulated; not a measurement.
{"material": "amorphous C₇₆Si₁₃H₁₁ at 2.265 g/cm³", "family": "covalent amorphous films", "design": {"base": "C", "second": "H", "second_percent": 11, "third": "Si", "third_percent": 13, "fourth": null, "fourth_percent": 0, "packing": 78}, "nominal_atomic_percent": {"C": 76.0, "H": 11.0, "Si": 13.0}, "method": "One cell of this glass, which learned potentials quenched from the melt and DFT then relaxed. One cell's values scatter about the glass's. Springs hindered gas molecules from forming while it was hot, and where there is Si they also hinder any O from bonding to C or H. The density is an input. So fast a quench leaves far more dangling bonds than a real film has, and the composition may really crystallise or unmix. VASP then calculated the cells in r²SCAN+rVV10 at one k-point, without spin. A cell counts as relaxed if no force is over 0.15 eV/Å. A learned potential proposes how the ions follow a strain or a field, and directions in which it slides are pinned. That can leave one cell's modulus a fifth too high. The moduli are Voigt's averages, an upper bound. Neighbours are counted within 0.4 Å of the sum of their covalent radii but not across four-membered rings, and their means are over the atoms other than hydrogen. The mean bond length averages each kind of bond's median, and leaves out bonds to hydrogen. The formation energy is from the elements' crystals and molecules, whose runs had their own cutoff and k-meshes, with no correction. The electrons' responses are plain r²SCAN's. The spectrum is of independent electrons on a finer mesh, with the empty bands raised by HSE06's shift. The index is at 633 nm, from ε∞ in a finite field, with that spectrum's dispersion. A defect's absorption can pull a cell's index below √ε∞.", "check_against_measurements": {"summary": "Against measurements on deposited films, at their measured densities, this method's mean error, and its root-mean-square error in a change, were: Young's modulus 15% high and 31% (9 cases, and 4 with no value); index 31% high and 76% (10 cases, and 7 with no value); dielectric constant κ 4% low and 23% (13 cases, and 1 with no value). Over amorphous materials of all sorts, they were 1% high and 2% for 50 bond lengths, and 1% high and 13% for 53 coordination numbers. The index did no better than predicting no change. No formation energy or thermal conductivity was compared.", "properties": {"Young's modulus": {"bar": "missed, with an error in a change of 31%, against a bar of 22% and 143% for predicting no change", "least_change_taken_as_resolved": "37%"}, "dielectric constant κ": {"bar": "missed, with an error in a change of 23%, against a bar of 15% and 40% for predicting no change", "least_change_taken_as_resolved": "27%"}, "mean bond length": {"bar": "missed, with an error in a change of 2.7% among films, against a bar of 2% and 22% for predicting no change", "least_change_taken_as_resolved": "4%"}, "mean coordination number": {"bar": "missed, with an error in a change of 13% (15% among films), against a bar of 10% and 69% for predicting no change", "least_change_taken_as_resolved": "17%"}}, "failed": {"refractive index": "an error in a change of 76%, against a bar of 3.5% and 18% for predicting no change"}}, "atoms_in_the_cell": {"C": 82, "H": 12, "Si": 14}, "density_g_per_cm3": 2.265, "youngs_modulus_gpa": 218.116, "mean_coordination": 3.333, "mean_bond_length_angstrom": 1.611, "formation_energy_ev_per_atom": 0.456, "pressure_gpa": -0.32, "bulk_modulus_gpa": 131.902, "shear_modulus_gpa": 89.071, "hse06_gap_between_levels_at_gamma_ev": 0.399, "failures": ["It gave no response to a field. Its gap in r²SCAN is under 0.25 eV, which is too narrow for a finite field."], "structure_from_the_learned_potential": {"cubic_cell_side_angstrom": 10.064, "positions_angstrom": {"C": [[3.213, 2.417, 7.926], [2.072, 9.292, 2.538], [1.722, 9.064, 5.063], [6.294, 2.737, 3.404], [9.272, 3.043, 0.116], [9.324, 4.481, 3.467], [8.91, 0.925, 1.994], [2.419, 9.544, 4.016], [5.504, 9.44, 5.6], [5.875, 4.75, 1.83], [9.128, 2.21, 2.505], [2.611, 6.987, 1.318], [5.573, 5.506, 0.723], [4.886, 3.513, 9.412], [7.006, 7.475, 5.344], [10.015, 3.844, 7.902], [3.512, 2.75, 5.549], [0.656, 2.402, 7.89], [8.482, 5.548, 4.102], [9.626, 1.446, 8.33], [1.259, 1.828, 6.556], [9.135, 0.743, 0.594], [4.652, 0.295, 6.459], [2.475, 9.236, 0.133], [8.897, 5.567, 1.208], [5.904, 0.422, 9.173], [2.016, 2.686, 8.846], [9.271, 1.738, 9.72], [3.932, 4.885, 4.743], [8.066, 6.665, 3.288], [2.339, 8.565, 9.004], [4.601, 2.963, 8.055], [3.719, 1.206, 5.654], [7.121, 6.667, 7.537], [2.626, 3.026, 4.39], [5.972, 0.875, 0.287], [6.227, 8.353, 6.161], [9.383, 4.157, 9.3], [3.935, 9.525, 7.548], [2.128, 1.968, 0.081], [5.377, 1.709, 2.753], [1.218, 4.759, 7.813], [4.904, 4.09, 7.008], [4.724, 0.473, 3.456], [3.096, 4.278, 3.796], [7.547, 6.46, 6.121], [3.339, 0.689, 4.231], [6.923, 2.342, 4.573], [3.719, 6.879, 3.504], [2.211, 6.382, 0.126], [9.21, 4.482, 2.015], [8.259, 2.57, 5.114], [3.019, 6.24, 2.458], [6.278, 7.903, 7.468], [4.327, 8.707, 1.482], [2.162, 2.74, 1.261], [2.61, 1.846, 3.615], [2.761, 4.842, 2.541], [2.124, 0.517, 1.832], [9.272, 2.847, 3.881], [8.331, 5.492, 5.5], [2.177, 1.78, 2.352], [8.326, 6.689, 1.887], [2.754, 2.029, 6.633], [6.308, 3.915, 2.651], [5.938, 0.691, 1.675], [2.021, 7.196, 9.005], [2.23, 0.539, 0.457], [9.262, 3.216, 1.507], [4.266, 3.969, 5.828], [2.337, 4.149, 1.344], [1.923, 4.206, 9.015], [5.701, 9.639, 4.248], [4.212, 6.236, 4.604], [5.457, 4.752, 9.557], [6.741, 8.916, 3.533], [4.774, 9.844, 2.074], [2.609, 9.369, 7.779], [2.83, 8.451, 1.415], [2.174, 4.906, 0.112], [7.29, 7.705, 4.001], [9.023, 5.412, 9.813]], "H": [[7.304, 4.067, 7.766], [4.477, 2.98, 0.196], [6.39, 1.515, 5.025], [9.187, 9.799, 0.209], [1.779, 4.476, 6.911], [3.928, 7.927, 3.439], [0.623, 6.626, 4.385], [4.753, 6.777, 5.36], [10.0, 0.417, 8.368], [0.308, 4.794, 3.679], [4.572, 2.237, 2.247], [1.043, 8.901, 2.531]], "Si": [[9.129, 3.995, 6.207], [8.684, 6.958, 8.73], [9.216, 8.973, 6.735], [5.199, 8.686, 8.677], [7.518, 9.764, 2.123], [7.724, 7.97, 0.694], [0.915, 6.607, 7.661], [0.758, 2.917, 5.056], [0.635, 7.635, 5.464], [6.196, 5.078, 7.91], [5.863, 1.383, 7.574], [1.271, 9.968, 6.61], [5.435, 7.447, 0.573], [8.276, 1.186, 6.754]]}}, "structure_relaxed_by_dft": {"cubic_cell_side_angstrom": 10.064, "positions_angstrom": {"C": [[3.237, 2.397, 7.919], [2.058, 9.29, 2.54], [1.677, 9.062, 5.056], [6.268, 2.733, 3.394], [9.289, 3.056, 0.108], [9.347, 4.486, 3.474], [8.906, 0.927, 1.993], [2.4, 9.539, 4.016], [5.522, 9.444, 5.607], [5.872, 4.767, 1.838], [9.135, 2.212, 2.5], [2.558, 6.989, 1.341], [5.563, 5.52, 0.733], [4.887, 3.513, 9.421], [6.982, 7.45, 5.341], [10.036, 3.858, 7.902], [3.527, 2.751, 5.538], [0.663, 2.404, 7.889], [8.499, 5.548, 4.102], [9.637, 1.449, 8.328], [1.27, 1.815, 6.551], [9.153, 0.748, 0.588], [4.677, 0.298, 6.464], [2.477, 9.23, 0.139], [8.928, 5.574, 1.206], [5.92, 0.423, 9.144], [2.034, 2.679, 8.847], [9.278, 1.745, 9.716], [3.887, 4.911, 4.767], [8.08, 6.667, 3.291], [2.383, 8.562, 9.002], [4.611, 2.978, 8.056], [3.727, 1.205, 5.66], [7.151, 6.661, 7.541], [2.638, 3.021, 4.381], [5.982, 0.866, 0.269], [6.238, 8.343, 6.161], [9.395, 4.171, 9.291], [3.955, 9.518, 7.534], [2.12, 1.968, 0.082], [5.363, 1.702, 2.729], [1.244, 4.751, 7.782], [4.918, 4.094, 7.004], [4.715, 0.462, 3.446], [3.059, 4.292, 3.804], [7.533, 6.439, 6.117], [3.322, 0.685, 4.235], [6.9, 2.36, 4.584], [3.639, 6.909, 3.548], [2.212, 6.374, 0.136], [9.256, 4.492, 2.015], [8.251, 2.558, 5.088], [2.954, 6.258, 2.495], [6.309, 7.895, 7.478], [4.338, 8.675, 1.497], [2.116, 2.74, 1.268], [2.617, 1.837, 3.611], [2.714, 4.855, 2.558], [2.111, 0.515, 1.823], [9.267, 2.856, 3.891], [8.34, 5.475, 5.499], [2.148, 1.779, 2.352], [8.355, 6.701, 1.881], [2.768, 2.008, 6.625], [6.28, 3.912, 2.654], [5.947, 0.678, 1.661], [2.074, 7.184, 8.98], [2.224, 0.541, 0.445], [9.285, 3.222, 1.504], [4.256, 3.983, 5.832], [2.286, 4.165, 1.352], [1.983, 4.194, 8.981], [5.719, 9.645, 4.255], [4.149, 6.265, 4.648], [5.414, 4.77, 9.566], [6.752, 8.912, 3.534], [4.792, 9.807, 2.091], [2.632, 9.388, 7.787], [2.812, 8.45, 1.424], [2.163, 4.904, 0.114], [7.28, 7.693, 3.992], [9.049, 5.432, 9.811]], "H": [[7.321, 4.066, 7.775], [4.494, 2.952, 0.2], [6.352, 1.564, 5.079], [9.216, 9.799, 0.199], [1.763, 4.493, 6.846], [3.82, 7.964, 3.488], [0.701, 6.545, 4.427], [4.685, 6.805, 5.415], [10.023, 0.421, 8.372], [0.323, 4.809, 3.723], [4.562, 2.227, 2.204], [1.023, 8.914, 2.529]], "Si": [[9.113, 3.996, 6.237], [8.732, 7.008, 8.715], [9.205, 8.951, 6.794], [5.217, 8.664, 8.674], [7.521, 9.763, 2.118], [7.746, 7.977, 0.677], [0.952, 6.61, 7.647], [0.759, 2.906, 5.064], [0.588, 7.622, 5.443], [6.199, 5.083, 7.92], [5.901, 1.402, 7.565], [1.282, 9.956, 6.627], [5.454, 7.455, 0.563], [8.305, 1.16, 6.74]]}}, "run_times": ["melt and quenches on learned NEPs in LAMMPS, and an anneal on PET-MAD-S 1.6, 6 runs (108 to 109 atoms): 3,217 to 7,273 s each on 4 vCPUs (AMD EPYC, Intel Xeon).", "r²SCAN+rVV10 relaxation in VASP, 5 runs (108 to 109 atoms): 199 to 501 s each on 16 vCPUs (AMD EPYC, Intel Xeon).", "a step, with no result, 3 runs: 48 to 2,182 s each on 16 vCPUs (AMD EPYC, Intel Xeon).", "r²SCAN+rVV10 elastic constants in VASP, 5 runs (108 to 109 atoms): 444 to 1,117 s each on 16 vCPUs (AMD EPYC, Intel Xeon).", "HSE06 levels in VASP, 3 runs (108 atoms): 72 to 150 s each on 16 vCPUs (AMD EPYC, Intel Xeon).", "r²SCAN optical spectrum in VASP, 3 runs (108 atoms): 247 to 473 s each on 16 vCPUs (AMD EPYC, Intel Xeon)."]}